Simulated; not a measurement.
{"material": "amorphous SiO₂/largely crystalline HfO₂ with an oxide layer of 75% Zr and 25% Ta", "family": "dipole layers between amorphous silica and largely crystalline hafnia", "design": {"dopant": "Zr", "codopant": "Ta", "share": 25}, "added_cations_1e14_per_cm2": {"Ta": 1.81, "Zr": 5.44}, "method": "Learned potentials made this structure. NEP89 quenched the two films, and PET-MAD relaxed them, and then, with every mass set to 25 u, melted the middle of the stack at 5000 K, held it at 3200 K for 4.5 ps, cooled it to 1400 K in 9 ps and then to 100 K, and relaxed it. r²SCAN at 500 eV (PAW, Γ point, dipole correction) then relaxed it for up to 12 steps, towards 0.12 eV/Å. Atoms tagged 0 stayed where the potentials put them, and those tagged 2 moved as one body. The undoped stacks' and crystalline oxides' values were calculated beforehand in the DFT code, with the same PAW files. A threshold shift is the vacuum step of a blank, which is the same stack with a layer of HfO₂, less this stack's.", "check_against_measurements": "This method missed its check: for six elements, differences between mean shifts were 0.32 V off, where 0.25 was allowed and predicting no change gives 0.44. That supports a large change's direction, and not its size. The other quantities are unchecked. No measured shift was compared for Zr.", "limits": "There is no silicon channel, gate metal or fixed charge, and the layer was put at the interface by hand. The potentials have no explicit long-range electrostatics. PET-MAD's energies favour large dipoles more than r²SCAN's do, so it probably exaggerates differences between layers. The slab's free faces can set its gap. The melt's height is fixed by an assumed volume for each oxide, which the added thickness mostly repeats.", "note": "This is one small glass. Its step scatters from glass to glass by 0.6 to 1.2 V, depending on the layer, so only the mean of many is a prediction. A state's shares are as the DFT code divides it among the atoms, and another division would give other shares.", "zero_of_the_shifts": "The blank only adds HfO₂ to HfO₂, which should shift nothing, yet its vacuum step lies 0.26 ± 0.05 V from that of the stack with no layer, for an unknown cause. So the zero of these shifts is unsure by about that much, and those from the blank were mostly more negative than the measured ones. This layer's mean shift is negative from the blank and positive from the stack with no layer, so the calculation doesn't show which way it moves a threshold.", "threshold_shift_of_all_cells_V": {"mean": -0.126, "standard_error": 0.059, "cells": 127, "mean_from_the_stack_with_no_layer": 0.139}, "r2SCAN": {"vacuum_step_hafnia_less_silica_eV": -1.494, "slab_gap_eV": 4.241, "highest_filled_state_shares": {"O": 0.96, "Si": 0.01, "Hf": 0.01, "Zr": 0.02, "Ta": 0.01}, "lowest_empty_state_shares": {"O": 0.41, "Si": 0.0, "Hf": 0.59, "Zr": 0.0, "Ta": 0.0}, "threshold_shift_V": -0.43, "largest_force_left_eV_per_angstrom": 0.071, "dopants": {"Ta": {"effective_coordination_number": 4.37, "oxygen_bond_angstrom": 1.893, "share_of_its_oxygens_on_Si": 0.44, "share_of_its_oxygens_on_Hf": 0.22}, "Zr": {"effective_coordination_number": 4.84, "oxygen_bond_angstrom": 2.054, "share_of_its_oxygens_on_Si": 0.25, "share_of_its_oxygens_on_Hf": 0.54}}, "Si_O_Si_bridges": 42, "oxygens_on_one_Si": 12, "O_O_bonds": 0}, "structure_from_the_learned_potentials": {"cell_angstrom": [10.5, 10.5, 29.0], "elements": "O O O O O Si O Si O O O O Si O Si O Si O Si O O O O Si O Si Si Si O Si O O O Si O Si Si O Si Si O O Si O O Si O Si O O O O O O O Si Si O O O O Si O O O O O O Si O O Si O O O O Hf O Hf Hf Hf Hf O O O O O O O Hf O O O O O O Hf O Hf Hf O O O O O O Hf O O O O Hf O Hf O O O Hf O Hf O O O O Hf O O O O O Hf Hf Hf O O Hf Hf O O Hf O Hf Hf Hf O Zr Ta O O O O Zr O O O O O O Zr Zr Zr O O O O O O Zr Ta", "tags": "1110100010101001100111111110100100011111110100100011001110100000010000101121112222212122212111212212111121221121212122222211221222121111121121121111111111111111111111111", "positions_angstrom": [[3.499, 2.195, 9.638], [2.655, 7.675, 9.711], [6.308, 5.508, 11.34], [7.817, 4.798, 7.845], [9.21, 2.113, 11.303], [1.522, 1.25, 6.094], [5.402, 3.393, 7.588], [4.64, 0.647, 6.225], [5.726, 0.736, 13.171], [2.52, 8.545, 5.274], [4.172, 4.614, 9.653], [1.077, 5.396, 6.575], [4.231, 0.782, 9.233], [9.558, 6.74, 7.806], [8.636, 4.002, 6.688], [9.651, 0.83, 9.163], [3.613, 7.798, 11.025], [3.071, 0.876, 5.98], [10.462, 2.067, 8.447], [5.206, 7.832, 10.608], [5.032, 2.902, 11.656], [7.442, 6.811, 9.337], [5.117, 8.032, 15.202], [2.92, 5.245, 12.774], [0.43, 3.032, 9.722], [2.13, 10.429, 12.116], [4.87, 1.237, 11.943], [1.106, 8.886, 5.991], [10.036, 7.853, 12.894], [4.436, 5.568, 5.593], [0.708, 10.421, 5.531], [9.228, 4.91, 10.022], [4.964, 9.688, 5.591], [10.241, 6.297, 6.386], [1.336, 2.779, 5.488], [8.682, 8.696, 12.461], [4.245, 1.591, 16.531], [9.021, 9.951, 11.475], [3.766, 3.42, 10.682], [9.828, 0.671, 10.793], [3.019, 9.095, 11.802], [10.074, 4.124, 12.402], [2.011, 4.146, 6.121], [0.919, 0.37, 11.114], [1.316, 8.785, 7.618], [4.153, 4.334, 8.072], [3.458, 6.515, 11.942], [5.995, 3.208, 6.064], [0.04, 7.7, 5.608], [4.352, 5.691, 7.214], [1.625, 5.683, 13.575], [3.261, 1.106, 12.184], [7.597, 3.036, 5.958], [9.241, 5.176, 5.719], [3.029, 10.204, 9.183], [9.87, 3.614, 10.874], [6.622, 7.01, 10.712], [9.753, 3.099, 7.43], [7.655, 7.74, 11.684], [5.626, 4.54, 5.199], [3.855, 8.33, 7.513], [4.02, 8.399, 5.883], [4.667, 7.1, 5.147], [5.421, 1.825, 5.459], [1.115, 1.322, 7.639], [5.226, 0.526, 10.504], [2.792, 3.655, 7.474], [5.012, 0.698, 7.809], [2.661, 8.774, 8.535], [3.067, 4.83, 5.079], [2.656, 4.023, 11.689], [8.626, 5.834, 8.774], [7.97, 1.331, 15.275], [5.495, 10.293, 20.061], [2.212, 2.046, 23.92], [4.281, 4.078, 18.619], [4.433, 8.533, 20.09], [7.068, 4.751, 19.188], [7.462, 8.444, 23.493], [2.21, 5.858, 22.398], [0.462, 8.445, 23.496], [0.462, 3.194, 23.495], [7.462, 6.971, 22.105], [2.419, 8.72, 19.731], [0.461, 9.696, 21.911], [9.519, 7.761, 15.571], [0.462, 1.722, 22.105], [5.713, 7.299, 23.919], [0.462, 4.445, 21.912], [5.983, 4.029, 17.55], [9.21, 9.738, 23.866], [2.138, 3.546, 19.88], [0.463, 1.464, 18.228], [7.094, 2.291, 18.186], [9.211, 2.046, 23.919], [8.288, 0.171, 17.981], [3.962, 8.444, 23.496], [7.461, 1.721, 22.105], [6.309, 10.199, 18.198], [5.711, 5.857, 22.397], [8.623, 3.677, 16.386], [2.192, 0.986, 20.26], [7.222, 9.095, 16.36], [0.659, 6.441, 18.265], [2.211, 7.297, 23.921], [9.548, 3.776, 19.04], [5.711, 0.608, 22.395], [9.212, 7.297, 23.92], [5.718, 2.512, 20.478], [2.175, 6.146, 20.306], [3.96, 4.444, 21.914], [0.657, 7.448, 19.947], [7.461, 9.695, 21.909], [2.416, 5.14, 18.48], [3.96, 9.694, 21.912], [5.085, 2.914, 16.186], [2.209, 9.739, 23.869], [2.211, 0.609, 22.396], [0.462, 6.972, 22.106], [9.212, 0.609, 22.394], [5.712, 2.048, 23.92], [5.711, 4.489, 23.871], [4.731, 8.77, 18.102], [9.146, 1.596, 20.416], [7.462, 3.193, 23.496], [3.962, 1.722, 22.106], [8.517, 6.679, 17.615], [3.961, 6.97, 22.109], [7.459, 4.444, 21.912], [2.209, 4.488, 23.872], [7.596, 2.942, 20.058], [9.212, 5.858, 22.396], [7.513, 6.724, 19.479], [2.323, 9.81, 16.87], [5.628, 6.913, 20.287], [1.612, 10.292, 18.64], [3.836, 2.451, 19.872], [9.211, 4.487, 23.869], [10.498, 9.077, 18.853], [9.079, 8.826, 17.321], [5.712, 9.739, 23.868], [0.38, 2.547, 19.911], [9.881, 5.018, 17.336], [3.962, 3.193, 23.496], [9.306, 6.534, 20.348], [9.073, 1.68, 16.948], [0.347, 6.989, 14.418], [4.275, 4.767, 13.608], [6.925, 6.088, 13.925], [5.328, 0.342, 16.356], [10.054, 5.303, 15.132], [3.534, 8.108, 16.41], [10.152, 10.322, 16.341], [1.792, 7.815, 15.199], [1.166, 4.164, 17.307], [7.863, 9.164, 13.771], [0.0, 2.164, 15.089], [7.426, 8.599, 18.869], [6.72, 10.49, 14.751], [1.257, 0.55, 15.327], [6.893, 7.185, 15.614], [2.973, 1.517, 15.568], [1.442, 10.263, 13.562], [3.847, 1.399, 18.137], [7.391, 3.48, 13.5], [6.146, 5.776, 16.69], [3.352, 6.452, 17.333], [9.335, 3.57, 14.251], [6.104, 4.722, 13.029]]}, "structure_after_r2SCAN": {"cell_angstrom": [10.5, 10.5, 29.0], "elements": "O O O O O Si O Si O O O O Si O Si O Si O Si O O O O Si O Si Si Si O Si O O O Si O Si Si O Si Si O O Si O O Si O Si O O O O O O O Si Si O O O O Si O O O O O O Si O O Si O O O O Hf O Hf Hf Hf Hf O O O O O O O Hf O O O O O O Hf O Hf Hf O O O O O O Hf O O O O Hf O Hf O O O Hf O Hf O O O O Hf O O O O O Hf Hf Hf O O Hf Hf O O Hf O Hf Hf Hf O Zr Ta O O O O Zr O O O O O O Zr Zr Zr O O O O O O Zr Ta", "tags": "1110100010101001100111111110100100011111110100100011001110100000010000101121112222212122212111212212111121221121212122222211221222121111121121121111111111111111111111111", "positions_angstrom": [[3.501, 2.222, 9.636], [2.663, 7.692, 9.723], [6.338, 5.61, 11.355], [7.817, 4.798, 7.845], [9.297, 2.218, 11.322], [1.522, 1.25, 6.094], [5.402, 3.393, 7.588], [4.64, 0.647, 6.225], [5.797, 0.8, 13.092], [2.52, 8.545, 5.274], [4.175, 4.642, 9.645], [1.077, 5.396, 6.575], [4.22, 0.8, 9.22], [9.558, 6.74, 7.806], [8.636, 4.002, 6.688], [9.631, 0.874, 9.199], [3.625, 7.838, 11.032], [3.071, 0.876, 5.98], [10.462, 2.067, 8.447], [5.221, 7.896, 10.613], [5.067, 2.938, 11.612], [7.448, 6.827, 9.324], [5.364, 8.544, 15.086], [2.972, 5.28, 12.802], [0.487, 3.064, 9.673], [2.15, 10.486, 12.089], [4.901, 1.288, 11.891], [1.106, 8.886, 5.991], [10.118, 7.98, 12.844], [4.436, 5.568, 5.593], [0.708, 10.421, 5.531], [9.252, 4.932, 9.992], [4.964, 9.688, 5.591], [10.241, 6.297, 6.386], [1.336, 2.779, 5.488], [8.718, 8.77, 12.477], [4.32, 1.921, 16.373], [9.018, 10.1, 11.587], [3.781, 3.453, 10.68], [9.853, 0.752, 10.826], [3.011, 9.133, 11.804], [10.251, 4.285, 12.288], [2.011, 4.146, 6.121], [0.947, 0.416, 11.072], [1.316, 8.785, 7.618], [4.153, 4.334, 8.072], [3.47, 6.563, 11.956], [5.995, 3.208, 6.064], [0.04, 7.7, 5.608], [4.352, 5.691, 7.214], [1.699, 5.7, 13.653], [3.297, 1.142, 12.164], [7.597, 3.036, 5.958], [9.241, 5.176, 5.719], [3.023, 10.215, 9.167], [9.96, 3.68, 10.822], [6.649, 7.093, 10.699], [9.753, 3.099, 7.43], [7.716, 7.851, 11.62], [5.626, 4.54, 5.199], [3.855, 8.33, 7.513], [4.02, 8.399, 5.883], [4.667, 7.1, 5.147], [5.421, 1.825, 5.459], [1.115, 1.322, 7.639], [5.233, 0.542, 10.471], [2.792, 3.655, 7.474], [5.012, 0.698, 7.809], [2.661, 8.774, 8.535], [3.067, 4.83, 5.079], [2.693, 4.063, 11.708], [8.626, 5.834, 8.774], [7.993, 1.431, 15.239], [5.553, 10.718, 19.928], [2.253, 2.486, 23.774], [4.297, 4.474, 18.421], [4.475, 8.94, 19.951], [7.124, 5.128, 18.993], [7.503, 8.884, 23.347], [2.251, 6.298, 22.252], [0.502, 8.885, 23.35], [0.503, 3.634, 23.349], [7.503, 7.411, 21.959], [2.492, 9.17, 19.574], [0.502, 10.136, 21.765], [10.098, 8.194, 15.641], [0.503, 2.163, 21.96], [5.754, 7.739, 23.773], [0.503, 4.886, 21.767], [6.014, 4.394, 17.401], [9.25, 10.178, 23.72], [2.178, 3.99, 19.732], [0.534, 1.916, 18.101], [7.145, 2.615, 18.066], [9.252, 2.486, 23.773], [8.436, 0.532, 17.93], [4.003, 8.884, 23.35], [7.502, 2.161, 21.959], [6.462, 10.572, 18.127], [5.752, 6.298, 22.251], [8.687, 4.011, 16.259], [2.232, 1.416, 20.115], [7.391, 9.384, 16.354], [0.633, 6.864, 18.168], [2.252, 7.737, 23.776], [9.606, 4.202, 18.915], [5.752, 1.048, 22.249], [9.252, 7.737, 23.775], [5.741, 2.962, 20.313], [2.247, 6.605, 20.164], [4.0, 4.884, 21.768], [0.715, 7.882, 19.834], [7.502, 10.135, 21.763], [2.455, 5.584, 18.338], [4.0, 10.134, 21.766], [5.186, 3.23, 16.032], [2.25, 10.179, 23.724], [2.252, 1.049, 22.25], [0.503, 7.412, 21.96], [9.252, 1.049, 22.248], [5.752, 2.488, 23.774], [5.752, 4.93, 23.726], [4.896, 9.138, 18.007], [9.193, 2.013, 20.278], [7.502, 3.633, 23.35], [4.003, 2.162, 21.96], [8.476, 7.07, 17.367], [4.002, 7.41, 21.963], [7.5, 4.885, 21.766], [2.249, 4.929, 23.726], [7.637, 3.341, 19.906], [9.253, 6.298, 22.25], [7.549, 7.111, 19.346], [2.411, 10.144, 16.71], [5.683, 7.305, 20.16], [1.68, 10.737, 18.466], [3.863, 2.867, 19.698], [9.252, 4.927, 23.723], [10.589, 9.53, 18.797], [9.241, 9.206, 17.266], [5.753, 10.179, 23.723], [0.43, 2.973, 19.792], [9.916, 5.414, 17.21], [4.003, 3.633, 23.351], [9.346, 6.932, 20.195], [9.111, 2.016, 16.799], [0.602, 7.282, 14.351], [4.35, 4.826, 13.599], [6.968, 6.232, 13.925], [5.39, 0.654, 16.283], [10.033, 5.731, 15.028], [3.696, 8.536, 16.262], [10.314, 10.719, 16.319], [2.224, 8.03, 14.882], [1.223, 4.653, 17.103], [7.91, 9.103, 13.842], [0.052, 2.495, 14.958], [7.583, 8.993, 18.855], [6.733, 10.583, 14.7], [1.336, 0.904, 15.19], [7.025, 7.477, 15.547], [3.09, 1.818, 15.35], [1.426, 10.4, 13.528], [3.804, 1.811, 17.951], [7.554, 3.658, 13.424], [6.06, 6.146, 16.548], [3.39, 6.959, 17.296], [9.479, 3.955, 14.136], [6.185, 4.843, 13.047]]}, "run_times": ["melt and quench of 2 cells with the learned potential PET-MAD, 64 runs (169 atoms): 3,575 to 5,745 s each on 4 vCPUs (AMD EPYC).", "r²SCAN relaxation, 128 runs (169 atoms): 101 to 1,097 s each on 16 vCPUs (AMD EPYC, Intel Xeon).", "HSE06 single point, 4 runs (169 atoms): 649 to 826 s each on 16 vCPUs (AMD EPYC, Intel Xeon)."]}